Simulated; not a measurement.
{"formula": "Cu3PO4", "space_group": "P-3m1", "property": "surface energy and band edges", "of": {"face": "(1 0 -1 2)", "termination": "2 O (out of Cu2O2), with Cu at 0.47 Å, P at 0.82 Å, half a plane of O at 0.94 Å, 2 Cu (out of Cu2O2) at 1.89 Å and O at 2.06 Å beneath it as cut"}, "method": {"name": "r²SCAN on a slab, with HSE06 for the band edges that are marked so", "program": "dft", "known_error": "In our tests on ten faces, ionisation energies were on average 0.4 eV off in HSE06 and 0.8 in r²SCAN, and up to 1.1 and 1.7 too low (MgO), and seven faces' affinities 0.3 and 0.4 eV off on average, and up to 0.9 and 1.2; the surface energy is untested."}, "notes": ["The band edges are the crystal's own, and leave out the face's states in the gap.", "The cut isn't flat, but goes round some atoms.", "The slab is bare and stoichiometric. A learned potential (PET-OMat) chose its cut and starting positions, from which r²SCAN relaxed it, with its middle held. A reconstruction may have been missed.", "The remaining notes are on the crystal's structure and ground state.", "r²SCAN binds monovalent Cu in oxides too weakly against divalent Cu and the metal, by about 0.1 eV for each Cu atom in our test against measurement. So it makes Cu₂O unstable against CuO and Cu, though the real one is stable.", "r²SCAN puts Cu's and Ag's filled d levels too high, so such a compound's gap is typically 0.8 to 1.5 eV too narrow, and can close."], "caution": "Some of these results are doubtful; see the notes after them.", "values": {"surface_energy_J_per_m2": 0.4, "ionisation_energy_eV": 5.38, "electron_affinity_eV": 4.65, "ionisation_energy_hse06_eV": 6.45, "electron_affinity_hse06_eV": 4.48, "gap_at_face_eV": 0.56, "empty_surface_states_below_conduction_bottom_eV": 0.17, "tensile_surface_stress_averaged_over_directions_N_per_m": 1.5, "outer_atoms_move_out_from_slab_middle_A": {"O": 0.88}}, "structure": {"cell": {"a": 6.308, "c": 5.272}, "sites": [["Cu", "6i", 0.1332, 0.8668, 0.2343], ["P", "2d", "1/3", "2/3", 0.8076], ["O", "2d", "1/3", "2/3", 0.0991], ["O", "6i", 0.2018, 0.7982, 0.6999]], "relaxed_in": "r²SCAN", "starting_structure": "a calculated one from the Open Quantum Materials Database", "slab": {"atoms": 128, "thickness_A": 19.0, "surface_cell": {"a": 6.31, "b": 12.13, "gamma": 90.0}}}, "ground_state": {"method": "r²SCAN", "program": "dft", "energy_above_hull_meV_per_atom": 98, "magnetic_order": "none"}, "notes_on_the_results": {"notes": ["Relaxing moves Cu atoms by up to 1.4 Å, so the values are of a face that has rearranged, and may no longer end as it was cut.", "The cut breaks 5.2 Cu–O (1.97 Å) bonds per nm², besides 15.7 Cu–O (2.57 Å) and 7.8 Cu–Cu (2.52 to 2.87 Å) contacts, for the two new faces together.", "Another cut of this face gives 0.44 J/m²."]}, "run_times": {"this_property": ["The learned potential PET-OMat, first guess at the structure, which DFT may not use (16 atoms): 9 s on 4 vCPUs (Intel Xeon).", "The learned potential PET-OMat, screening and relaxations of candidate slabs, 3 runs (at most 128 atoms): from 3.3 min (1 face) to 14 min (13 faces) on 16 vCPUs (AMD EPYC), summing to 20 min.", "r²SCAN relaxation in a fixed cell (32 atoms, 16 k-points, cell with vacuum, 6 steps): 25 s on 4 vCPUs (Intel Xeon 6975P-C).", "r²SCAN single point, 4 runs: from 8 s (16 atoms, 175 k-points) to 59 s (32 atoms, 25 k-points, cell with vacuum) on 4 vCPUs, summing to 2.3 min.", "r²SCAN relaxation in a fixed cell, 7 runs (cell with vacuum): from 14 s (48 atoms, 16 k-points, 2 steps) to 3.2 min (128 atoms, 18 k-points, 6 steps) on 16 vCPUs (AMD EPYC), summing to 11 min.", "r²SCAN single point, 9 runs: from 13 s (48 atoms, 25 k-points, cell with vacuum) to 2.5 min (128 atoms, 45 k-points, cell with vacuum) on 16 vCPUs (AMD EPYC), summing to 9.7 min.", "r²SCAN single point (32 atoms, 9 k-points, cell with vacuum): 14 s on 4 vCPUs (AMD EPYC).", "r²SCAN single point with band energies, 2 runs (cell with vacuum): 13 s (48 atoms, 25 k-points, bands at 7 k-points) and 2.3 min (128 atoms, 15 k-points, bands at 14 k-points) on 16 vCPUs (AMD EPYC).", "r²SCAN single point with band energies, 2 runs (16 atoms, bands at 1 k-point): 9 s (5×5×5 k-mesh) and 13 s (150 k-points) on 4 vCPUs (AMD EPYC).", "HSE06 single point with band energies (16 atoms, 5×5×5 k-mesh, bands at 1 k-point): 29 s on 16 vCPUs (AMD EPYC).", "HSE06 single point, 3 runs (cell with vacuum): from 27 s (32 atoms, 9 k-points) to 9.5 min (80 atoms, 8 k-points) on 16 vCPUs (AMD EPYC), summing to 15 min.", "Together these used 16 vCPU-hours.", "These runs were for 4 cuts of its faces together."]}}